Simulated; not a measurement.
{"formula": "Zr3Rh2Si3", "space_group": "Cmcm", "property": "optical response and colour of a metal", "method": {"name": "r²SCAN", "program": "dft", "known_error": "In our tests on 21 metals, its reflectance near 633 nm missed the measured one by 4 percentage points in the median, but by 19 to 28 in copper, TiN and AuAl₂, and in an earlier test by 38 in VN."}, "notes": ["The spectrum is that of independent particles, without local fields or spin–orbit coupling. The free electrons' damping isn't calculated, but taken as 0.1 eV. The transitions between bands are smeared by 0.1 eV, and their lifetimes, which would smooth peaks and dips, are left out.", "A reflectance is a flat surface's at normal incidence, and the colour is that of its mirror reflection in daylight. They and ε are means over polarisations. The film is free-standing and has that mean ε, and the sunlight is AM1.5G. The sphere is far smaller than the wavelength, and a value for a range is a mean over photon energy.", "The lowest plasmon is taken as the first energy at which ε₁ rises through zero with an ε₂ under 2, or under 5 if that zero is sharp. The strongest peak of energy loss can lie far higher. Over 8 eV ε₁ often grazes zero, so the plasmon can be many eV wide, and another zero could have counted. Its energy hasn't been tested against measurement."], "structure": {"cell": {"a": 3.918, "b": 10.367, "c": 13.059}, "sites": [["Zr", "4c", 0, 0.1392, 0.25], ["Zr", "8f", 0, 0.4281, 0.1177], ["Rh", "8f", 0, 0.2782, 0.582], ["Si", "4c", 0, 0.8397, 0.25], ["Si", "8f", 0, 0.1032, 0.0421]], "relaxed_in": "r²SCAN", "starting_structure": "a guess, made by putting other elements into another crystal's structure, and relaxing or resizing it with learned potentials"}, "values": {"unscreened_plasma_energy_of_free_electrons_eV": 3.03, "least_unscreened_plasma_energy_over_polarisations_eV": 2.97, "polarisation_of_plasmon_and_onset": "none, as they are those of the mean ε", "lowest_plasmon_eV": 18.77, "interband_onset_eV": null, "reflectance_percent": {"450 nm": 47, "550 nm": 47, "633 nm": 49, "650 nm": 50}, "permittivity_at_633_nm": {"ε1": 4.9, "ε2": 19}, "interband_ε2": {"0.5 eV": 45, "0.75 eV": 24, "1 eV": 21, "1.25 eV": 20, "1.5 eV": 23, "2 eV": 18, "3 eV": 15, "5 eV": 10}, "colour_CIELAB": {"L*": 74, "a*": 1, "b*": 0, "C*": 1}, "sunlight_absorbed_by_an_opaque_piece_percent": 49, "daylight_through_a_10_nm_film_percent": 26, "width_of_hyperbolic_range_eV": 0.0, "absorption_of_a_small_sphere_in_water_um2_per_um3": {"400 to 700 nm": 13, "700 to 1350 nm": 5.3}, "mean_interband_ε2_from_800_to_2500_nm": 25}, "ground_state": {"method": "r²SCAN", "program": "dft", "energy_above_hull_meV_per_atom": 16, "magnetic_order": "none"}, "notes_on_the_results": {"notes": ["The free electrons' plasma energy is 3.03 eV (3.1 along a, 3.0 along b and 3.0 along c). The mean ε₁ first rises through zero at 0.87 eV, but with an ε₂ of 22 that is too damped to count as a plasmon. The lowest zero that is sharp, or has little loss, is the plasmon at 18.77 eV.", "The mean ε₂ of the transitions between bands is already over 1 at 0.3 eV, the lowest energy that is looked at, so no onset is given. A clear window, in which it stays under 1 just above the plasmon, is looked for only where the plasmon lies under 5 eV.", "At 633 nm, depending on the polarisation, it reflects 52% along a, 46% along b and 48% along c, a contrast of 6 points.", "The absorption of a small sphere of it in water has no strong, clear peak between 0.5 and 5 eV, but rises to 46 μm² per μm³ by 5 eV. The sphere's plasmon needs ε₁ near −3.5 and a small ε₂.", "From 4.80 eV to 5.59 eV, ε₁ is negative for one polarisation and positive for another, and that is the widest of several such stretches. But to count as hyperbolic it has to be larger in size than ε₂ in both, and no such range is 0.05 eV wide. Within that stretch it comes nearest at 5.36 eV, where ε is 0.28 + 9.7i along a, 1.2 + 8.5i along b and −0.63 + 9.0i along c."]}, "run_times": {"this_property": ["r²SCAN single point with independent-particle optics (16 atoms, 288 k-points, 144-point k-mesh for the optics, 213 bands, k·p interpolation between the k-points): 57 s on 16 vCPUs (AMD EPYC)."]}}